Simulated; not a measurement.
{"title": "GeH₄(g) + H* → GeH₃* + H₂(g), at a surface Si atom on H-covered Si(001)-2×1, with one P atom just under the site", "sort": "exchange with a surface group", "process": "epitaxy on Si from the vapour, or its doping, pretreatment or contamination", "equation": "GeH₄(g) + H* → GeH₃* + H₂(g)", "surface": "H-covered Si(001)-2×1, with one P atom just under the site: rows of dimers, eight to a cell. Each dangling bond bears H. The site is a surface Si atom. In the equation, * marks a group on the surface.", "molecules": ["germane"], "series": [{"series": "exchange with a surface group, as a guest atom changes (reaction: GeH₄(g) + H* → GeH₃* + H₂(g); crystal: Si; face: (001)-2×1; cover of the other sites: H; at a surface Si atom)", "what_changes": "a guest atom", "here": "with one P atom just under the site"}, {"series": "exchange with a surface group, as the reaction changes (crystal: Si; face: (001)-2×1; cover of the other sites: H; a guest atom: with one P atom just under the site; at a surface Si atom)", "what_changes": "the reaction", "here": "GeH₄(g) + H* → GeH₃* + H₂(g)"}], "method": {"slab": "The slab has 7 atomic layers, and was built at the bulk's r²SCAN+rVV10 lattice constants. Its lowest two layers are held, as is the underside's ending of H. The top's reconstruction and cover were chosen, and weren't tested against others. For this record DFT relaxed all but the 64 held atoms of the slab's 160 (Si₁₁₁PH₄₈), in a periodic cell of 15.37 by 15.37 Å at 90° (2.36 nm²) that is 27.5 Å high.", "dft": "Plane-wave PAW DFT in our DFT code, with a cutoff of 510 eV (around which the plane waves fade out), the single k-point (0.25, 0.25), Gaussian smearing of 0.02 eV and a dipole correction. Each gas is one molecule in a box, at the same cutoff. Structures were converged on r²SCAN+rVV10's own forces, to 0.03 eV/Å unless a doubt says otherwise, by our optimiser, in which a learned potential only chooses the next point. Each energy is then a single point with a search for lower electronic states, magnetic ones included. The values in HSE06-D3(BJ), rev-vdW-DF2 and RPBE are such single points on r²SCAN+rVV10's structures, and not those methods' own minima or saddles. RPBE has no dispersion term, so can put a state that dispersion binds, as it does a large adsorbed molecule, far too high.", "search": "Paths were searched with the potential PET-MAD (PET-MAD-S 1.6, learned from r²SCAN without spin), with D3(BJ) added. From 2 choices of reacting atoms it relaxed 112 poses with the bonds half made, tried to climb from 16 of them to saddles, and drove the bonds from 10 other starts, and found 6 paths, repeats included. The choices were of these sorts: the two bonds swap partners; the molecule's Ge atom gives one of its own H atoms to the leaving group, and takes the surface's. 3 of the lowest paths were then tried in DFT. The record gives one that runs downhill from the gas if there is one, and otherwise the lowest, preferring those without side reactions. Each saddle has a negative curvature in DFT, and was followed down on both sides. A lower path, or another reaction altogether, may exist. Any barrier between the gas and the path's start wasn't searched for in DFT.", "zero_point_terms": "They are harmonic, from the vibrations of 11 atoms at and around the reacting bonds, with all the others held. Each is for r²SCAN+rVV10's own states, and needn't suit a method whose value is between others.", "warnings": "The optimiser's points go through the program's interface for dynamics, which can warn of a trajectory's energy whenever the search jumps to an unrelated structure. A real change of electronic state at a given structure shows against its single point, and is then listed as a doubt."}, "known_errors": ["This sort of step hasn't been checked against measurements. Where 17 of our saddles' energies from the gas were set against experiments, mostly for small molecules on silicon and metals, r²SCAN+rVV10 was off by 0.38 eV on average (70% of their mean size), and too low in 16. On the same structures the error was 0.30 eV (55%) in rev-vdW-DF2, 0.28 eV (51%) in RPBE.", "In 94 random steps of this kind, a second search with two to four times the tries found a path more than 0.1 eV lower, or one with no barrier, in 6, where barriers averaged 1.0 eV. Six slower ones hadn't ended, and neither search can find a mechanism that wasn't among its routes.", "On our structures, mostly of non-metals, VASP's single points repeated 133 of r²SCAN+rVV10's barriers to 0.008 eV on average (1% of their mean size), and 159 reaction energies to 0.012 eV (1%). A finer k-mesh moved such values by under 0.01 eV on average (under 1%), and by 0.17 eV at most.", "Energies are electronic ones, extrapolated to no smearing, with no zero-point, thermal or entropy terms and no spin–orbit coupling. They hold for this slab and coverage, and the slab's size wasn't varied for this case."], "doubts": ["Some of these results are doubtful; see the notes after them."], "reacting_bonds": {"site_and_mechanism": "the molecule's Ge atom gives one of its own H atoms to the leaving group, and takes the surface's", "bonds_to_form": ["Ge161–Si11", "Ge161–H159", "H163–H162"], "bonds_to_break": ["Ge161–H162", "Ge161–H163", "Si11–H159"]}, "outcome": "One saddle was found on the path.", "values": [{"quantity": "barrier", "definition": "The energy of the saddle less that of the path's start.", "eV": {"r²SCAN+rVV10": 2.09, "HSE06-D3(BJ)": 2.17, "rev-vdW-DF2": 1.94, "RPBE": 1.99}, "agreement": "The slab's 3 methods with dispersion span 0.23 eV, or 11% of r²SCAN+rVV10's value.", "zero_point_term_to_add_eV": {"r²SCAN+rVV10": -0.13}}, {"quantity": "saddle's energy from the gas", "definition": "The energy of the saddle less that of the reactants apart. It's negative where the saddle lies below the gas's level.", "eV": {"r²SCAN+rVV10": 1.89, "HSE06-D3(BJ)": 1.86, "rev-vdW-DF2": 1.74, "RPBE": 2.17}, "agreement": "The slab's 3 methods with dispersion agree on the sign, and span 0.15 eV, or 8% of r²SCAN+rVV10's value. RPBE, without dispersion, has the same sign as r²SCAN+rVV10.", "zero_point_term_to_add_eV": {"r²SCAN+rVV10": -0.09}}, {"quantity": "reverse barrier, with further reactions"}, {"quantity": "largest rise", "definition": "Each method's own largest rise from one state to a later one, between the reactants and the products, among the states that it calculated. In r²SCAN+rVV10 it's from the path's start to the saddle.", "eV": {"r²SCAN+rVV10": 2.09, "HSE06-D3(BJ)": 2.17, "rev-vdW-DF2": 1.94, "RPBE": 2.17}, "agreement": "The slab's 3 methods with dispersion span 0.23 eV, or 11% of r²SCAN+rVV10's value.", "zero_point_term_to_add_eV": {"r²SCAN+rVV10": -0.13}}, {"quantity": "adsorption energy", "definition": "The energy of the path's start less that of the reactants apart. It's negative where the gas binds, before it reacts. Only places near the reacting sites were searched.", "eV": {"r²SCAN+rVV10": -0.19, "HSE06-D3(BJ)": -0.3, "rev-vdW-DF2": -0.2, "RPBE": 0.18}, "agreement": "The slab's 3 methods with dispersion agree on the sign, and span 0.11 eV, or 58% of r²SCAN+rVV10's value. RPBE, without dispersion, has the opposite sign to r²SCAN+rVV10.", "zero_point_term_to_add_eV": {"r²SCAN+rVV10": 0.03}}, {"quantity": "reaction energy, with further reactions"}, {"quantity": "reaction energy to the lowest product found"}, {"quantity": "reaction energy before anything leaves, with further reactions"}, {"quantity": "desorption energy of what leaves, with further reactions"}], "rate_constants": {"about": "log₁₀ of rates in s⁻¹ over one saddle at one site, by harmonic transition-state theory. Each takes its method's energies, and r²SCAN+rVV10's quantum vibrations of the atoms that the zero-point terms cover, with those under 50 cm⁻¹ raised to that. The spread is that of the methods with dispersion. It isn't the whole error, since tunnelling, other paths, anharmonic motion and the other atoms' entropy are left out. None is given where a barrier is too low for the theory, or from a molecule that the method binds by under 3kT. They haven't been checked against measurements, and aren't rates of growth or etching.", "tables": [{"of": "From the gas over the saddle. It's for a free site and an ideal gas at 1 Torr, and holds while adsorbed molecules mostly desorb again. None is given where they would mostly fill the site.", "rates": [{"celsius": 400, "log10_per_second": {"r²SCAN+rVV10": -9.2, "HSE06-D3(BJ)": -9.0, "rev-vdW-DF2": -8.1, "RPBE": -11.3}, "spread_in_decades": 1.1}, {"celsius": 600, "log10_per_second": {"r²SCAN+rVV10": -5.9, "HSE06-D3(BJ)": -5.7, "rev-vdW-DF2": -5.0, "RPBE": -7.5}, "spread_in_decades": 0.9}, {"celsius": 800, "log10_per_second": {"r²SCAN+rVV10": -3.7, "HSE06-D3(BJ)": -3.6, "rev-vdW-DF2": -3.0, "RPBE": -5.0}, "spread_in_decades": 0.7}, {"celsius": 1000, "log10_per_second": {"r²SCAN+rVV10": -2.2, "HSE06-D3(BJ)": -2.1, "rev-vdW-DF2": -1.6, "RPBE": -3.3}, "spread_in_decades": 0.6}]}, {"of": "From the path's start over the saddle. The molecule can desorb instead, so this doesn't rank gases by how readily they react.", "rates": [{"celsius": 400, "log10_per_second": {"r²SCAN+rVV10": null, "HSE06-D3(BJ)": -1.8, "rev-vdW-DF2": null, "RPBE": null}}, {"celsius": 600, "log10_per_second": {"r²SCAN+rVV10": null, "HSE06-D3(BJ)": 1.8, "rev-vdW-DF2": null, "RPBE": null}}]}]}, "notes": ["Si11–H159 parted between intermediate 1 and the path's end, along a rough scan that rose by 0.05 eV at most and stayed below the highest saddle.", "Where two minima follow each other on the path, the saddle between them wasn't located. They can differ in conformation or in bonding.", "HSE06-D3(BJ)'s values are less sure, since the program warned of the surface before the step, the path's start, the saddle, the path's end and the surface after the step (gap may close)."], "states": {"about": "All of these are r²SCAN+rVV10's, unless a key names another method. An atom's number is its place in the cell, and a bonded neighbour is any atom within about 1.3 times the sum of the covalent radii, which at a saddle can be a mere contact. Energies count from the surface before the step, with any arriving gas far away. An imaginary wavenumber is from DFT's curvature along a direction that the optimiser's model gave, so its size is a lower limit. Stiff vibrations are the harmonic ones above 1300 cm⁻¹, of the atoms around the reacting bonds alone. Bader's charges are left out where their basins were doubtful, and on a slab with covalent bonds between like atoms, where their signs can mislead. Löwdin's are on another scale, and are too positive by the electrons that their orbitals miss, as their mean shows. Atoms' moments are Hirshfeld's. A slab's gap and edges are those of the whole thin slab at its k-points, surface states and underside included, so they aren't the material's own. Those points omit Γ, so they can overstate even the slab's gap, and serve only to compare states. Where a molecule has no bound empty level, its LUMO is a state of its box. The dipole is the whole cell's, and is positive where its positive end is on top.", "in_order": [{"state": "the surface before the step", "is": "a minimum", "lengths_Å": {"Si11–H159": 1.49}, "stiff_vibrations_per_cm": [2154, 2163], "bonded_neighbours_Å": {"Si11": "H159 1.49, P23 2.32, Si27 2.33, Si12 2.39", "H159": "Si11 1.49"}, "loewdin_charges_e": {"Si11": 0.22, "H159": -0.05, "mean of all atoms": 0.04}, "moments_muB": {"cell": 1.0}, "gap_eV": {"r²SCAN+rVV10": 0.14, "HSE06-D3(BJ)": 0.3}, "band_edges_from_the_vacuum_eV": {"r²SCAN+rVV10": {"highest_filled": -3.57, "lowest_empty": -3.43}, "HSE06-D3(BJ)": {"highest_filled": -3.53, "lowest_empty": -3.23}}, "dipole_e_Å": 0.26}, {"state": "the arriving gas", "is": "a molecule of GeH₄", "lengths_Å": {"H163–H162": 2.48, "Ge161–H162": 1.52, "Ge161–H163": 1.52}, "stiff_vibrations_per_cm": [2165, 2175, 2176, 2176], "bonded_neighbours_Å": {"Ge161": "H162 1.52, H165 1.52, H164 1.52, H163 1.52", "H162": "Ge161 1.52", "H163": "Ge161 1.52"}, "loewdin_charges_e": {"Ge161": 0.39, "H162": -0.04, "H163": -0.04, "mean of all atoms": 0.04}, "homo_lumo_gap_eV": {"r²SCAN+rVV10": 8.5, "HSE06-D3(BJ)": 8.66}}, {"state": "the path's start", "is": "a minimum", "energy_eV": -0.19, "lengths_Å": {"Ge161–Si11": 4.5, "Ge161–H159": 3.53, "H163–H162": 2.49, "Ge161–H162": 1.52, "Ge161–H163": 1.52, "Si11–H159": 1.49}, "stiff_vibrations_per_cm": [2138, 2154, 2158, 2164, 2167, 2171], "bonded_neighbours_Å": {"Si11": "H159 1.49, P23 2.32, Si27 2.33, Si12 2.39", "H159": "Si11 1.49", "Ge161": "H163 1.52, H162 1.52, H164 1.52, H165 1.52", "H162": "Ge161 1.52", "H163": "Ge161 1.52"}, "loewdin_charges_e": {"Si11": 0.22, "H159": -0.05, "Ge161": 0.36, "H162": -0.04, "H163": -0.04, "mean of all atoms": 0.04}, "moments_muB": {"cell": 1.0}, "gap_eV": {"r²SCAN+rVV10": 0.14, "HSE06-D3(BJ)": 0.3}, "dipole_e_Å": 0.27}, {"state": "the saddle", "is": "a saddle", "energy_eV": 1.89, "lengths_Å": {"Ge161–Si11": 4.13, "Ge161–H159": 3.01, "H163–H162": 1.27, "Ge161–H162": 1.56, "Ge161–H163": 1.7, "Si11–H159": 1.49}, "angles_deg": {"H162–Ge161–Si11": 165, "H163–Ge161–Si11": 127, "H159–Si11–Ge161": 34, "H162–Ge161–H159": 170, "H163–Ge161–H159": 142, "Si11–H159–Ge161": 130, "Ge161–H162–H163": 73, "Ge161–H163–H162": 61}, "imaginary_wavenumber_per_cm": 1141, "stiff_vibrations_per_cm": [1597, 2061, 2096, 2129, 2143, 2155], "bonded_neighbours_Å": {"Si11": "H159 1.49, P23 2.32, Si27 2.33, Si12 2.39", "H159": "Si11 1.49", "Ge161": "H164 1.53, H165 1.53, H162 1.56, H163 1.70", "H162": "Ge161 1.56", "H163": "Ge161 1.70"}, "loewdin_charges_e": {"Si11": 0.22, "H159": -0.07, "Ge161": 0.05, "H162": 0.09, "H163": 0.08, "mean of all atoms": 0.04}, "moments_muB": {"cell": -1.0}, "gap_eV": {"r²SCAN+rVV10": 0.14, "HSE06-D3(BJ)": 0.31}, "dipole_e_Å": 0.29}, {"state": "intermediate 1", "is": "a minimum", "energy_eV": 1.01, "lengths_Å": {"Ge161–Si11": 2.82, "Ge161–H159": 1.72, "H163–H162": 0.74, "Ge161–H162": 3.13, "Ge161–H163": 3.11, "Si11–H159": 1.64}}, {"state": "the path's end", "is": "a minimum", "energy_eV": 1.01, "lengths_Å": {"Ge161–Si11": 2.62, "Ge161–H159": 1.58, "H163–H162": 0.74, "Ge161–H162": 3.91, "Ge161–H163": 4.04, "Si11–H159": 2.52}, "stiff_vibrations_per_cm": [1695, 1779, 1906, 2152, 4412], "bonded_neighbours_Å": {"Si11": "H165 1.81, Si27 2.34, Si12 2.41, P23 2.36, Ge161 2.62", "H159": "Ge161 1.58", "Ge161": "H159 1.58, H164 1.62, H165 1.65, Si11 2.62", "H162": "H163 0.74", "H163": "H162 0.74"}, "loewdin_charges_e": {"Si11": 0.33, "H159": -0.07, "Ge161": 0.13, "H162": 0.04, "H163": 0.03, "mean of all atoms": 0.04}, "moments_muB": {"cell": 1.0}, "gap_eV": {"r²SCAN+rVV10": 0.13, "HSE06-D3(BJ)": 0.28}, "dipole_e_Å": 0.31, "other_bonds_since_the_reactants": "Si11–H165 formed"}, {"state": "the surface after the step", "is": "a minimum", "lengths_Å": {"Ge161–Si11": 2.62, "Ge161–H159": 1.58, "Si11–H159": 2.54}, "stiff_vibrations_per_cm": [1691, 1775, 1906, 2152], "bonded_neighbours_Å": {"Si11": "H165 1.81, Si27 2.34, Si12 2.41, P23 2.36, Ge161 2.62", "H159": "Ge161 1.58", "Ge161": "H159 1.58, H164 1.63, H165 1.65, Si11 2.62"}, "loewdin_charges_e": {"Si11": 0.33, "H159": -0.07, "Ge161": 0.13, "mean of all atoms": 0.04}, "moments_muB": {"cell": 1.0}, "gap_eV": {"r²SCAN+rVV10": 0.13, "HSE06-D3(BJ)": 0.28}, "band_edges_from_the_vacuum_eV": {"r²SCAN+rVV10": {"highest_filled": -3.52, "lowest_empty": -3.39}, "HSE06-D3(BJ)": {"highest_filled": -3.47, "lowest_empty": -3.19}}, "dipole_e_Å": 0.31, "other_bonds_since_the_reactants": "Si11–H165 formed"}, {"state": "the leaving gas", "is": "a molecule of H₂", "lengths_Å": {"H163–H162": 0.74}, "stiff_vibrations_per_cm": [4429], "bonded_neighbours_Å": {"H162": "H163 0.74", "H163": "H162 0.74"}, "loewdin_charges_e": {"H162": 0.04, "H163": 0.04, "mean of all atoms": 0.04}, "homo_lumo_gap_eV": {"r²SCAN+rVV10": 10.91, "HSE06-D3(BJ)": 11.49}}]}, "structures": {"about": "Positions in Å of the reacting groups and the atoms that hold them, with the vacuum along +z. The slab is periodic in its plane, so two bonded atoms may be printed a cell apart. The minima and saddles are r²SCAN+rVV10's.", "the path's start": "Si11 8.40 7.67 14.85; Si12 10.79 7.68 14.94; P23 7.84 5.77 13.64; Si27 7.79 9.62 13.74; H159 7.76 7.43 16.18; Ge161 5.88 9.91 17.83; H162 4.72 9.19 18.50; H163 5.81 11.40 18.16; H164 7.20 9.34 18.31; H165 5.78 9.73 16.32", "the saddle": "Si11 8.41 7.67 14.85; Si12 10.80 7.69 14.94; P23 7.84 5.76 13.64; Si27 7.79 9.63 13.74; H159 7.78 7.42 16.18; Ge161 5.96 9.19 17.81; H162 4.83 9.91 18.60; H163 5.55 10.82 18.08; H164 7.31 9.65 18.37; H165 5.83 9.61 16.34", "the path's end": "Si11 8.38 7.70 14.91; Si12 10.79 7.68 14.93; P23 7.85 5.78 13.65; Si27 7.78 9.63 13.72; H159 8.52 6.36 17.04; Ge161 7.44 7.48 17.34; H162 5.60 10.65 18.71; H163 5.80 11.09 18.15; H164 8.41 8.60 16.66; H165 6.86 7.32 15.80"}, "notes_on_the_results": {"doubts": ["At the path's end one of a fragment's own H atoms bridges to its site. The equation's product has no such bridge, and the way on to it wasn't calculated.", "The program warned of the lowest product in HSE06-D3(BJ) (gap may close).", "By the path's end, Si11–H165 formed too. The equation doesn't show that, and the energies include it."]}, "run_times": ["relaxations with the learned potential PET-MAD and D3(BJ) (160 atoms): 26 s on 8 vCPUs (AMD EPYC).", "search for the step's paths with the learned potential PET-MAD and D3(BJ) (165 atoms): 4,065 s on 16 vCPUs (AMD EPYC).", "r²SCAN+rVV10 relaxation in our DFT code, with the learned potential PET-MAD choosing the steps, 8 runs (160 to 165 atoms): 218 to 794 s each on 16 vCPUs (AMD EPYC, Intel Xeon).", "r²SCAN+rVV10 single point in our DFT code, with a search for lower electronic states, 12 runs (160 to 165 atoms): 201 to 401 s each on 16 vCPUs (AMD EPYC).", "r²SCAN+rVV10 relaxation of a molecule in our DFT code, with the learned potential PET-MAD choosing the steps, 2 runs (2 to 5 atoms): 18 to 20 s each on 8 vCPUs (AMD EPYC).", "r²SCAN+rVV10 single point of a molecule in our DFT code, with a search for lower electronic states, 2 runs (2 to 5 atoms): 17 to 19 s each on 8 vCPUs (AMD EPYC, Intel Xeon).", "r²SCAN+rVV10 search for saddles and their ends in our DFT code, with the learned potential PET-MAD choosing the steps (165 atoms): 4,297 s on 16 vCPUs (AMD EPYC).", "rev-vdW-DF2 single point of a molecule in our DFT code, with a search for lower electronic states, 2 runs (2 to 5 atoms): 11 to 13 s each on 8 vCPUs (AMD EPYC).", "RPBE single point of a molecule in our DFT code, with a search for lower electronic states, 2 runs (2 to 5 atoms): 6 to 7 s each on 8 vCPUs (AMD EPYC).", "HSE06-D3(BJ) single point of a molecule in our DFT code, with a search for lower electronic states, 2 runs (2 to 5 atoms): 11 to 16 s each on 8 vCPUs (AMD EPYC).", "rev-vdW-DF2 single point in our DFT code, with a search for lower electronic states, 2 runs (160 to 163 atoms): 152 to 771 s each on 16 vCPUs (AMD EPYC, Intel Xeon).", "RPBE single point in our DFT code, with a search for lower electronic states, 2 runs (160 to 163 atoms): 113 to 157 s each on 16 vCPUs (AMD EPYC).", "HSE06-D3(BJ) single point in our DFT code, with a search for lower electronic states (160 atoms): 24 s on one H100.", "rev-vdW-DF2 single points on 4 structures in our DFT code, with a search for lower electronic states (165 atoms): 713 s on 16 vCPUs (AMD EPYC).", "RPBE single points on 4 structures in our DFT code, with a search for lower electronic states (165 atoms): 624 s on 16 vCPUs (AMD EPYC).", "HSE06-D3(BJ) single points on 4 structures in our DFT code, with a search for lower electronic states (165 atoms): 111 s on one H200.", "r²SCAN+rVV10 force constants by finite differences in our DFT code, 5 runs (160 to 165 atoms): 1,569 to 2,598 s each on 16 vCPUs (AMD EPYC, Intel Xeon).", "r²SCAN+rVV10 force constants by finite differences in our DFT code, 2 runs (2 to 5 atoms): 31 to 53 s each on 8 vCPUs (AMD EPYC).", "search for the lowest product with the learned potential PET-MAD and D3(BJ) (165 atoms): 567 s on 16 vCPUs (AMD EPYC).", "HSE06-D3(BJ) single point in our DFT code, with a search for lower electronic states (163 atoms): 650 s on 16 vCPUs (AMD EPYC)."]}